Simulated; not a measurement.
{"title": "Electromigration: the electrons' wind on Ti as it jumps into a vacancy of TiSi", "method": "Plane-wave PAW DFT, at 570 eV with a Fermi–Dirac smearing of 0.1 eV and no spin–orbit coupling, in a cell of 128 sites at the cold lattice. r²SCAN relaxed this named jump's ends, from shaken starts, and its path, by a nudged elastic band of five images that also tried three routes to the side, and searched its start and top for lower electronic states. Other routes through the crystal weren't searched here. On a spline through that band, and with no further relaxation, 13 images (half of them by symmetry) gave self-consistent Hamiltonians on 4×4×4 k-points, which the program projected on s, p and d orbitals on 2×2×2. The highest energy is that of a parabola through the top three. The wind is from our own script, and not from that program. It sets each Hamiltonian into the infinite crystal, solves for the scattered waves at the Fermi level (broadened by 0.06 eV) to all orders, fills them as a current would with one relaxation time for all, and sums their work on the atom and its yielding neighbours. Between images it interpolates the Hamiltonians by a cubic, and takes more points of that wherever the force peaks. PBEsol, RPBE and LAK take the same path, scaled to each one's own volume of the crystal, and start from the same spin state. This is a jump in the bulk, whereas atoms in a thin line mostly move along its boundaries and faces. LAK's energies aren't given.", "our tests": "From cells of 64 sites to ones of 108 or 125, r²SCAN's K changed by 1 to 11% for the own atoms of Al, Cu and Mo, by 9 µΩ·cm (over half of a value near zero) for Rh's, and by 40% for Ni in NiAl. From about 100 sites to twice as many, it changed by 7% for that jump and by 4% for one of Al in CuAl2. Twice as many images changed it by 2% or less for Mn in Cu and Nb in Al3Nb, by 3 and 12 µΩ·cm (17% and nearly all, of values near zero) for Ir in IrAl and Rh in RhSi, and by 6 to 48% for Co in Cu, Rh, Ir, W and Co2Si, whose electronic state seems to switch on the way. A band of 11 images changed it by at most 5% in five crooked jumps, and twice the broadening raised Mo's by 11%. On unrelaxed jumps in PBEsol, a rough second route through the program's own linear response gave the force at the top within about 15% in Cu and Al and 35% in Mo. The single relaxation time is untested, and matters most where electrons and holes nearly cancel.", "lab check": "This method missed its lab check. Against 14 firmly measured effective charges times resistivities, nearly all in noble or simple metals, the main method had the wrong sign in 1 (sodium, whose cold cell distorted), and erred by a factor of 1.7 on average, with a wrong sign counted as tenfold. Against 14 less certain ones it had the wrong sign in 4, and the factor was 3.3. In transition metals its sign was wrong in 3 of 4. Most measurements include the direct force, and laboratories differ severalfold. We found none for Ru, Mo, Rh, Ir, W or a compound.", "host": {"formula": "TiSi", "structure": "FeB type", "space group": "Pnma (62)", "a, b and c in r²SCAN, Å": [6.508, 3.631, 4.991]}, "jump": {"sites": "from the Ti site to another", "length, Å": 3.19, "in units of a, b and c": [-0.35, 0.5, 0.26], "its path, in r²SCAN": "With its copies this jump leads only along chains. By itself it then carries matter only that way, so K along the jump needn't be that of the drift."}, "result": {"about": "K is the current's work over the whole jump, divided by the jump's length, the charge e and the current density. It's negative where the atom is pushed along the electrons' flow, towards the anode, and K over the metal's resistivity is the wind's part of this jump's effective charge Z*. The field's direct force isn't in it. An element's measured Z* combines all the jumps that carry it through the crystal, and a solute's also has the flow of vacancies around it.", "the wind's coefficient K, in µΩ·cm, for a current along the jump": {"r²SCAN": -119, "PBEsol": -93, "RPBE": -114, "LAK": -131}, "K with the Fermi level 0.05 eV lower and higher, in r²SCAN": [-204, -42], "direction": "As calculated, with the current along the jump, the wind pushes it along the electrons' flow in each method, and their range is 33% of their mean. K's real sign may be the opposite, since this method often had the wrong sign against the few, uncertain measurements in transition metals. This record's doubts may reach the sign too.", "K for other currents, over the jump's length in their direction, in r²SCAN": {"along a": -58, "along b": -189, "along c": -177}, "the size of its mean force at 10 MA/cm², in r²SCAN, eV/µm": 0.12, "the highest energy over the start, with no current, eV": {"r²SCAN": 3.03, "PBEsol": 3.07, "RPBE": 2.83}, "rates": {"about": "The common logarithm of (kT/h) exp(−E/kT), per second, for this jump once the vacancy is there, with the highest energy as E. The prefactor is assumed, so it may be a power of ten or two off. In our tests, larger cells changed such barriers by up to 7%, or by up to about 2.5 powers of ten at 105 °C.", "105 °C": {"r²SCAN": -27.5, "PBEsol": -28.0, "RPBE": -24.8}, "400 °C": {"r²SCAN": -9.5, "PBEsol": -9.8, "RPBE": -8.0}}}, "along the path, in r²SCAN": {"the atom's progress along the jump at each image, Å": [-0.03, 0.17, 0.4, 0.68, 0.99, 1.29, 1.6, 1.9, 2.21, 2.51, 2.79, 3.02, 3.22], "energy at each image, eV": [0.0, 0.17, 0.64, 1.38, 2.22, 2.84, 3.03, 2.84, 2.22, 1.38, 0.64, 0.17, 0.0], "K in each stretch between images, µΩ·cm": [308, 275, 22, -225, -380, -448, -448, -380, -225, 22, 276, 308], "its nearest atoms in r²SCAN, Å": {"at the start": ["1 Si at 2.55", "1 Si at 2.56", "2 Si at 2.57", "1 Si at 2.58", "1 Si at 2.71", "1 Si at 2.74"], "at the top": ["2 Si at 2.33"]}, "the whole defect's resistivity, µΩ·cm per at.%": {"by our script, with Ziman's formula, along the jump": {"at the start": 111.0, "at the middle image": 194.0}, "at the start, as a mean over directions": {"by that formula": 108.0, "by the program's own solver, in r²SCAN": 117.0}}}, "doubts": ["Some of these results are doubtful; see the notes after them."], "series": ["The electrons' wind on the host atoms in conductors for wiring"], "structures, in r²SCAN": {"crystal": {"primitive vectors, Å": [[0.0, 3.6313, 0.0], [0.0, 0.0, 4.9906], [6.5078, 0.0, 0.0]], "atoms, Å": ["Ti 4.3989 0.9078 1.8552", "Ti 2.1089 2.7234 3.1354", "Ti 5.3628 2.7234 4.3505", "Ti 1.145 0.9078 0.6401", "Si 3.5399 0.9078 4.2686", "Si 2.9679 2.7234 0.722", "Si 6.2218 2.7234 1.7733", "Si 0.286 0.9078 3.2173"], "supercell, in primitive vectors": [[0, 0, 2], [2, 2, 1], [-2, 2, -1]]}, "the jump's two sites, Å": [[4.3989, 0.9078, 1.8552], [2.1089, 2.7235, 3.1354]], "the atom and its nearest at the start, from its first site": ["Ti 0.03 -0.002 -0.018", "Si 1.827 -1.816 -0.08", "Si 1.828 1.817 -0.078", "Si -0.954 0.065 2.355", "Si -1.431 -1.808 -1.126", "Si -1.465 1.817 -1.063", "Si -0.867 0.025 -2.572", "Si 2.397 0.001 1.363", "Ti 0.955 -1.802 -2.49", "Ti 0.965 1.817 -2.504", "Ti 0.953 -1.8 2.499", "Ti -2.294 -1.83 1.28", "Ti 0.968 1.817 2.501", "Ti 3.253 -0.001 -1.216", "Ti -3.266 -0.014 -1.24", "Ti 0.003 -3.629 -0.001", "Ti 0.03 3.635 -0.017", "Si -4.008 0.057 1.347", "Si 2.397 0.001 -3.631", "Si -0.954 3.569 2.355", "Si -0.855 -3.629 2.414"], "the atom and its nearest at the top, from its first site": ["Ti -1.145 0.908 0.64", "Si -0.775 -0.108 2.705", "Si -1.515 1.924 -1.424", "Ti 0.981 1.797 2.548", "Ti -3.271 0.019 -1.268", "Si 1.672 1.719 -0.061", "Si -3.962 0.097 1.342", "Ti -0.009 3.63 -0.082", "Ti -2.281 -1.815 1.363", "Si -0.979 3.498 2.282", "Si -1.311 -1.683 -1.002", "Si -1.44 1.813 3.883", "Si -0.85 0.003 -2.603", "Si -4.658 1.848 -0.098", "Si 2.368 -0.033 1.378", "Ti -3.224 -0.021 3.808", "Ti 0.934 1.836 -2.527", "Ti -3.28 3.696 -1.252", "Ti 0.99 -1.881 2.532", "Si -4.03 3.602 1.349", "Si 1.74 -1.786 -0.069"]}, "notes_on_the_results": {"doubts": ["This crystal has few carriers, and our tests were in good metals, so K may be far off."]}, "run_times": ["r²SCAN relaxation of the perfect crystal (8 atoms): 20 s on 8 vCPUs (AMD EPYC).", "r²SCAN relaxations and nudged elastic band in the DFT code (127 atoms): 3,234 s on 16 vCPUs (AMD EPYC).", "r²SCAN single points along a jump, with their models in local orbitals, in the DFT code (127 atoms): 2,356 s on 32 vCPUs (AMD EPYC).", "PBEsol stresses of the perfect crystal, for its volume, in the DFT code (8 atoms): 35 s on 8 vCPUs (AMD EPYC).", "PBEsol single points along a jump, with their models in local orbitals, in the DFT code (127 atoms): 3,827 s on 32 vCPUs (Intel Xeon).", "RPBE stresses of the perfect crystal, for its volume, in the DFT code (8 atoms): 35 s on 8 vCPUs (AMD EPYC).", "RPBE single points along a jump, with their models in local orbitals, in the DFT code (127 atoms): 6,432 s on 32 vCPUs (Intel Xeon).", "LAK stresses of the perfect crystal, for its volume, in the DFT code (8 atoms): 43 s on 8 vCPUs (AMD EPYC).", "LAK single points along a jump, with their models in local orbitals, in the DFT code (127 atoms): 11,557 s on 32 vCPUs (Intel Xeon).", "r²SCAN residual resistivity in the DFT code (127 atoms): 388 s on 16 vCPUs (AMD EPYC)."]}